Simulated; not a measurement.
{"formula": "AgInO2", "space_group": "R-3m", "property": "relaxed structure and ground state", "method": {"name": "r²SCAN", "program": "VASP 6.6.1", "in_general": "The crystal is relaxed with density functional theory in VASP, a plane-wave PAW code, using r²SCAN, a meta-GGA functional, with spin. DFT starts from a learned potential's guess (PET-MAD or PET-OMat) where that lies near the starting structure, and from the starting structure too where the guess goes far. A few collinear magnetic orders are tried wherever a moment survives, and the relaxation keeps the starting symmetry unless such an order lowers it. All this is at 0 K, for perfectly ordered crystals, without zero-point energy, spin–orbit coupling, a Hubbard U or long-range dispersion forces. VASP gives the energies, forces and stresses, and our own optimiser moves the atoms and the cell, with the stress corrected for the finite cutoff."}, "structure": {"cell": {"a": 3.285, "c": 18.943}, "sites": [["Ag", "3a", 0, 0, 0], ["In", "3b", 0, 0, 0.5], ["O", "6c", 0, 0, 0.11]], "relaxed_in": "r²SCAN", "starting_structure": "a measured one from the Crystallography Open Database", "before_relaxation": {"space_group": "R-3m", "cell": {"a": 3.277, "c": 18.878}, "sites": [["Ag", "3a", 0, 0, 0], ["In", "3b", 0, 0, 0.5], ["O", "6c", 0, 0, 0.11]]}}, "values": {"volume_Å3_per_atom": 14.75, "density_g_per_cm3": 7.17, "formation_energy_eV_per_atom": -1.247, "cohesive_energy_eV_per_atom": 3.97, "band_gap_eV": 0.73, "least_direct_gap_eV": 1.51, "magnetic_order": "none"}, "measured": ["Measured at an unlisted temperature: a = 3.277 Å and c = 18.878 Å (Köhler and Jansen, Journal of Solid State Chemistry, 1987; COD 1509397). The relaxed volume is 0.8% larger. In the measured cell, the relaxed fractional coordinates put every atom within 0.01 Å of its measured place."], "notes_on_the_results": {"notes": ["Relaxed AgInO₂: space group R-3m, 4 atoms in the primitive cell, 14.75 Å³ per atom, 7.17 g/cm³", "Neighbours: Ag has 2 O at 2.08 Å (180° apart). In has 6 O at 2.18 Å [InO₆ octahedron, angles 82 to 98°]. O has 1 Ag at 2.08 Å and 3 In at 2.18 Å. The shortest Ag–Ag distance is 3.29 Å, In–In 3.29 Å and Ag–In 3.68 Å.", "Formation energy: −1.247 eV per atom, from fcc Ag (space group Fm-3m), tetragonal In (space group I4/mmm) and O₂ molecules.", "Magnetism: no moments. No lower state came from starting with parallel or opposed spins.", "Band gap (r²SCAN): 0.73 eV, indirect, from a point near k = (0.13, 0.44, 1) to Γ. The least direct gap is 1.51 eV, at Γ. Here k is in the reciprocal axes of the conventional cell."]}, "run_times": {"this_calculation": ["VASP, r²SCAN single point, 6 runs: from 31 s (4 atoms, 200 k-points, light settings) to 3.2 min (8 atoms, 100 k-points, spin-polarised, light settings) on 4 vCPUs (AMD EPYC), summing to 6.7 min.", "The learned potential PET-OMat, finite-difference Hessian to precondition DFT's relaxation (4 atoms): 8 s on 4 vCPUs (AMD EPYC).", "VASP, r²SCAN relaxation (4 atoms, 196 k-points, 2 steps): 68 s on 4 vCPUs (AMD EPYC).", "VASP, r²SCAN single point with band energies (4 atoms, 400 k-points, bands at 247 k-points): 2.5 min on 4 vCPUs (AMD EPYC).", "Together these used 42 vCPU-minutes."]}}